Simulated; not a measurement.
{"series": "RuO4* → RuO3* + O* on CsCl-type RuSi(110)", "what_changes": "the layer that covers the face", "about": "These values are gathered from the members' own records, and the series may have further members that aren't given here. A pair of members is compared in the methods that have both. The methods disagree on it if two put it in opposite orders, each by more than any stated margin, and it's otherwise too close to tell if one is within that margin. Signs are counted likewise. A percentage is null where the mean size is within the margin. Agreement between methods doesn't show that they're right.", "quantities": [{"quantity": "the top above the free molecule, in eV", "methods_and_checks": ["Plane-wave PAW DFT. rev-vdW-DF2 made the structures and vibrations, from starts that learned potentials proposed, and r²SCAN+rVV10, optB88-vdW and RPBE are single points on those structures. optB88-vdW is close kin to rev-vdW-DF2, so their agreement shows little. RPBE has no dispersion, so it binds large fragments too weakly, to the slab and to each other. A star marks what is adsorbed. Energies are electronic, with no zero-point energy unless they say so. PET-MAD ran with D3 dispersion. A covered cell keeps its whole layer, and no barrier to getting through that is counted. Against 15 barriers of small molecules on Ru, Rh, Ir and NiAl, derived from measurements (three are those of functionals that match molecular beams, one of them RPBE), the mean absolute error was 0.41 eV (46% of the mean size) in rev-vdW-DF2, 0.50 (55%) in r²SCAN+rVV10, 0.35 (39%) in optB88-vdW and 0.16 (18%) in RPBE. On average rev-vdW-DF2 put the 7 from the gas 0.56 eV (77%) too low, the 5 splittings on the surface 0.29 eV (31%) too low and the 3 recombinations 0.28 eV (22%) too high. In rev-vdW-DF2, 29 differences between them of over 0.2 eV (0.87 on average) were 58% off, and 86% had the right sign. So rev-vdW-DF2 missed our pass mark (0.2 eV and 25%, with differences under 50% off and 85% right in sign). RPBE met it. Trends between faces are barely tested. No measured case had a halogen, a precursor or a large ligand, or was on Mo or a silicide. That check is of clean faces. Among spectators only two values were checked, water's binding among O on Ru and CO's barrier to burning among O on Rh (with 0.44 of a layer, against the measured 0.5), and the mean absolute error was 0.18 eV (20% of the mean size) in rev-vdW-DF2, 0.33 (37%) in r²SCAN+rVV10, 0.18 (21%) in optB88-vdW and 0.27 (30%) in RPBE. These are too few for a pass."], "members": [{"member": "none", "rev-vdW-DF2": -3.86, "r²SCAN+rVV10": -4.54, "optB88-vdW": -4.19, "RPBE": -2.31}, {"member": "I*, 4 in the cell, or 4.1 a nm²", "note": "The Ru–O distance is already 2.48 Å in the minimum before this saddle, which is past what counts as a bond. Its own record lists doubts. ", "r²SCAN+rVV10": -4.16, "optB88-vdW": -4.29, "RPBE": -1.62}, {"member": "N(CH3)2*, 4 in the cell, or 4.1 a nm²", "note": "On the lowest proposed path DFT couldn't converge this step's saddle, so the barrier is only an estimate, which may be too high or too low. Its own record lists doubts. ", "rev-vdW-DF2": -2.96, "r²SCAN+rVV10": -3.88, "optB88-vdW": -3.39, "RPBE": -0.64}, {"member": "Cl*, 6 in the cell, or 6.2 a nm²", "note": "Its own record lists doubts. ", "rev-vdW-DF2": -3.72, "r²SCAN+rVV10": -4.5, "optB88-vdW": -4.37, "RPBE": -1.38}, {"member": "CH3*, 7 in the cell, or 7.2 a nm²", "note": "On the lowest proposed path DFT found no saddle, and its products relaxed straight back to the reactants. The path may rise further, so the barrier is a lower bound for it. Its own record lists doubts.", "rev-vdW-DF2": -3.69, "r²SCAN+rVV10": -4.85, "optB88-vdW": -4.26, "RPBE": -1.04}, {"member": "O*, 12 in the cell, or 12.3 a nm²", "note": "The Ru–O distance is already 2.59 Å in the minimum before this saddle, which is past what counts as a bond. Its own record lists doubts. ", "rev-vdW-DF2": -3.54, "r²SCAN+rVV10": -4.95, "optB88-vdW": -3.98, "RPBE": -1.41}, {"member": "Si*, 14 in the cell, or 14.4 a nm²", "note": "On the lowest proposed path DFT found no saddle, and its start relaxed straight to the products. Its own record lists doubts.", "rev-vdW-DF2": -7.42, "r²SCAN+rVV10": -8.66, "optB88-vdW": -7.57, "RPBE": -5.81}, {"member": "Ru*, 16 in the cell, or 16.5 a nm²", "note": "Its own record lists doubts.", "rev-vdW-DF2": -6.7, "r²SCAN+rVV10": -7.67, "optB88-vdW": -6.81, "RPBE": -5.31}]}]}